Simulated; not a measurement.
{"material": "amorphous Si₀.₉Ho₀.₁O₁.₉₅ on Si", "family": "amorphous insulators on silicon, germanium and other cubic channels", "design": {"channel": "Si", "host": "Si", "guest": "Ho", "share": 0.1, "nitrogen": 0}, "what": "one cell of amorphous Si₀.₉Ho₀.₁O₁.₉₅", "formula": "Ho4O76Si35", "method": "Quenched from the melt with the learned potential PET-MAD, which also gave the vibrations, and relaxed with its cell in r²SCAN (our DFT code). The gap with vibrations is from one snapshot, so its difference from the gap at rest is noisy. A gap is at Γ. It passes over one filled level for every 20 anions, and up to as many empty ones that are spread over fewer than ten atoms. The optical permittivity is from r²SCAN in VASP.", "check_against_measurements": {"summary": "This method failed its check, against internal photoemission from one group on 12 channels and photoemission from seven groups on silicon. Between channels, a change in the insulator's conduction edge over the channel's valence edge was 0.68 eV off (root mean square), where 0.5 was allowed and predicting no change gives 0.70. A change of insulator was 0.69 eV off for electrons, against 0.64, and 0.87 for holes, against 0.92. Without silica, both were about twice as far off as predicting no change. Against internal photoemission, the conduction edges of insulators other than silica lay 0.5 eV too low on silicon, on average, and 0.5 eV too high on germanium. Barriers for holes were 0.7 eV too high on average, and Al₂O₃'s and HfO₂'s on silicon 0.9 to 2.3 eV too high. Nine of the alloy channels weren't compared, SiGe among them. The channel's gap, which the barrier for electrons subtracts, is unchecked, as are the density, the permittivity and the bonds.", "properties": {}}, "known_limit": "Where our DFT code holds a lanthanide's 4f shell in the core, it uses pslibrary's PAW files with an added f projector. That projector was set by agreement with VASP, so a repeat in VASP isn't wholly independent.", "caveats": ["The learned potential treated Ho as Y. DFT has Ho with its 4f shell in the core, so the edges leave out any 4f levels.", "By our own rule, a cell is partly crystallised if its cations' strongest Bragg peak is over half a perfect crystal's. Glassy ones have 0.15 to 0.4 of it, and some lie between.", "The hybrid's gaps of these glasses can miss those of real films by about 2 eV either way. Silica's is 9.9 eV against a measured 8.9 (Afanas'ev and Stesmans, 2000)."], "quench_ps": 13.8, "partly_crystallised": false, "density_g_cm3": 2.934, "optical_permittivity_zz": 2.345, "gap_ev": {"r2scan": 5.317, "hse06": 6.417, "dielectric_dependent_pbe0": 8.98, "dielectric_dependent_pbe0_with_vibrations": 8.798}, "cations": {"Ho": {"anions_around": 5.75, "median_bond_angstrom": 2.208}, "Si": {"anions_around": 4.0, "median_bond_angstrom": 1.624}}, "largest_force_left_ev_angstrom": 0.036, "structure_from_learned_potential": {"lattice_angstrom": [[11.822, 0.0, 0.0], [0.0, 11.822, 0.0], [0.0, 0.0, 11.822]], "sites_fractional": [["O", 0.9302, 0.304, 0.5925], ["O", 0.0759, 0.4647, 0.6549], ["O", 0.7261, 0.6188, 0.7553], ["O", 0.3108, 0.3374, 0.4153], ["Si", 0.0574, 0.3866, 0.274], ["O", 0.4437, 0.0856, 0.625], ["O", 0.3256, 0.2383, 0.9993], ["Si", 0.7087, 0.0233, 0.608], ["Si", 0.9781, 0.3792, 0.6966], ["Si", 0.4713, 0.7042, 0.3241], ["O", 0.1932, 0.601, 0.424], ["Si", 0.595, 0.9046, 0.8903], ["Si", 0.1055, 0.6311, 0.3276], ["O", 0.5788, 0.5727, 0.926], ["Si", 0.5703, 0.3957, 0.5837], ["O", 0.9849, 0.6703, 0.3859], ["Si", 0.7829, 0.5288, 0.6703], ["Si", 0.8119, 0.604, 0.083], ["Si", 0.149, 0.0495, 0.5461], ["Si", 0.9093, 0.6941, 0.5025], ["O", 0.8442, 0.5821, 0.5587], ["O", 0.5648, 0.9192, 0.0245], ["O", 0.0466, 0.108, 0.9298], ["O", 0.7762, 0.9519, 0.7062], ["Si", 0.3446, 0.7742, 0.6778], ["Si", 0.2676, 0.7402, 0.9298], ["O", 0.5097, 0.5834, 0.2742], ["O", 0.6778, 0.1966, 0.302], ["O", 0.8952, 0.6771, 0.1567], ["O", 0.0282, 0.9297, 0.0761], ["O", 0.3795, 0.6635, 0.9294], ["Ho", 0.2118, 0.4531, 0.5192], ["O", 0.8016, 0.3493, 0.4159], ["O", 0.1594, 0.2913, 0.2715], ["O", 0.377, 0.7476, 0.2379], ["O", 0.1467, 0.7372, 0.243], ["Si", 0.4465, 0.543, 0.9504], ["Si", 0.0358, 0.971, 0.9502], ["O", 0.1579, 0.6827, 0.8812], ["O", 0.2094, 0.9716, 0.4507], ["O", 0.2986, 0.1314, 0.3141], ["O", 0.5316, 0.9754, 0.7952], ["O", 0.2263, 0.7261, 0.6429], ["O", 0.4251, 0.981, 0.414], ["Si", 0.8707, 0.3546, 0.087], ["O", 0.0938, 0.516, 0.2472], ["O", 0.9312, 0.9617, 0.3506], ["O", 0.0153, 0.2875, 0.7914], ["O", 0.8672, 0.483, 0.0442], ["O", 0.6277, 0.4064, 0.293], ["O", 0.943, 0.1793, 0.4039], ["Si", 0.35, 0.1962, 0.8753], ["Si", 0.657, 0.2147, 0.1651], ["O", 0.7487, 0.307, 0.121], ["O", 0.8058, 0.7751, 0.4515], ["O", 0.6898, 0.436, 0.6355], ["O", 0.5067, 0.5068, 0.5341], ["O", 0.7971, 0.0598, 0.5134], ["O", 0.774, 0.6695, 0.9668], ["O", 0.3057, 0.0668, 0.8544], ["Ho", 0.3778, 0.3296, 0.1414], ["Si", 0.2342, 0.2335, 0.3793], ["O", 0.7214, 0.9719, 0.9175], ["Ho", 0.0872, 0.6473, 0.7162], ["O", 0.395, 0.8768, 0.6052], ["O", 0.9824, 0.7421, 0.604], ["O", 0.3159, 0.8406, 0.8081], ["O", 0.2682, 0.9286, 0.2417], ["O", 0.1412, 0.9206, 0.8773], ["O", 0.4139, 0.4522, 0.8549], ["O", 0.9565, 0.3451, 0.1947], ["O", 0.1751, 0.1801, 0.4961], ["O", 0.0228, 0.386, 0.4098], ["Si", 0.6894, 0.9683, 0.068], ["Si", 0.4676, 0.9743, 0.5448], ["Si", 0.3742, 0.3913, 0.7412], ["Si", 0.2604, 0.801, 0.1916], ["O", 0.7123, 0.5977, 0.3649], ["O", 0.6502, 0.1263, 0.6819], ["Si", 0.6736, 0.6558, 0.8761], ["Si", 0.2375, 0.9681, 0.7954], ["O", 0.6939, 0.5676, 0.1462], ["Si", 0.9599, 0.2028, 0.8833], ["O", 0.0146, 0.0324, 0.5505], ["Si", 0.6844, 0.7181, 0.4249], ["O", 0.8548, 0.1314, 0.8262], ["O", 0.9291, 0.9259, 0.8725], ["O", 0.4169, 0.4875, 0.0694], ["Si", 0.4972, 0.6408, 0.5561], ["Si", 0.6387, 0.5385, 0.2656], ["O", 0.5955, 0.3027, 0.4864], ["Si", 0.92, 0.0502, 0.4488], ["O", 0.8805, 0.4644, 0.7447], ["O", 0.6888, 0.0973, 0.1022], ["O", 0.1976, 0.0095, 0.6706], ["O", 0.4435, 0.6786, 0.677], ["O", 0.6147, 0.7785, 0.851], ["O", 0.2995, 0.2803, 0.7779], ["O", 0.918, 0.2767, 0.9872], ["Si", 0.5255, 0.103, 0.7361], ["O", 0.4851, 0.1832, 0.8377], ["O", 0.53, 0.2478, 0.1409], ["O", 0.2591, 0.8002, 0.0537], ["Si", 0.9214, 0.302, 0.4573], ["Si", 0.6769, 0.3107, 0.3769], ["Ho", 0.9326, 0.8468, 0.2079], ["O", 0.622, 0.696, 0.5457], ["O", 0.6041, 0.9539, 0.5497], ["O", 0.4209, 0.6896, 0.4517], ["Si", 0.8264, 0.998, 0.824], ["O", 0.7699, 0.8903, 0.1354], ["O", 0.3058, 0.4766, 0.6645], ["O", 0.5894, 0.7784, 0.3419], ["O", 0.4861, 0.3416, 0.6748], ["Si", 0.302, 0.9991, 0.3532]]}, "structure_after_r2scan": {"lattice_angstrom": [[12.239, -0.128, 0.042], [-0.128, 11.844, 0.203], [0.042, 0.203, 11.167]], "sites_fractional": [["O", 0.9275, 0.3039, 0.6043], ["O", 0.0918, 0.4504, 0.6584], ["O", 0.7345, 0.6193, 0.7479], ["O", 0.298, 0.3452, 0.3512], ["Si", 0.0415, 0.3961, 0.2697], ["O", 0.4509, 0.0946, 0.6293], ["O", 0.329, 0.2359, 0.019], ["Si", 0.7079, 0.0326, 0.6094], ["Si", 0.9861, 0.3788, 0.7063], ["Si", 0.4777, 0.7013, 0.3094], ["O", 0.1574, 0.5956, 0.4645], ["Si", 0.5983, 0.8954, 0.8985], ["Si", 0.1015, 0.633, 0.3399], ["O", 0.571, 0.566, 0.9021], ["Si", 0.5887, 0.3982, 0.6163], ["O", 0.9789, 0.681, 0.3738], ["Si", 0.7968, 0.5236, 0.6773], ["Si", 0.8175, 0.5947, 0.0726], ["Si", 0.1516, 0.0627, 0.5388], ["Si", 0.9018, 0.6938, 0.4981], ["O", 0.844, 0.5749, 0.5492], ["O", 0.5719, 0.9002, 0.0418], ["O", 0.0408, 0.0958, 0.941], ["O", 0.767, 0.9489, 0.7091], ["Si", 0.3454, 0.7918, 0.6626], ["Si", 0.2744, 0.7373, 0.9182], ["O", 0.5203, 0.5916, 0.244], ["O", 0.6708, 0.1958, 0.3223], ["O", 0.9059, 0.6657, 0.1404], ["O", 0.03, 0.9081, 0.0845], ["O", 0.3885, 0.6745, 0.9375], ["Ho", 0.2025, 0.4243, 0.5042], ["O", 0.7947, 0.3511, 0.4236], ["O", 0.1206, 0.2881, 0.2543], ["O", 0.3796, 0.745, 0.2286], ["O", 0.1615, 0.7348, 0.259], ["Si", 0.442, 0.5479, 0.9404], ["Si", 0.0324, 0.9574, 0.9522], ["O", 0.1806, 0.6735, 0.8509], ["O", 0.2096, 0.9868, 0.4401], ["O", 0.2802, 0.1382, 0.2779], ["O", 0.5319, 0.9701, 0.8049], ["O", 0.23, 0.7645, 0.6114], ["O", 0.4221, 0.0173, 0.4001], ["Si", 0.8566, 0.3535, 0.0819], ["O", 0.1, 0.5205, 0.2554], ["O", 0.931, 0.9649, 0.3531], ["O", 0.0171, 0.2849, 0.8077], ["O", 0.8537, 0.4751, 0.0124], ["O", 0.6136, 0.4059, 0.306], ["O", 0.9379, 0.1885, 0.3988], ["Si", 0.3526, 0.1884, 0.892], ["Si", 0.6546, 0.2036, 0.1757], ["O", 0.7403, 0.3004, 0.1238], ["O", 0.8017, 0.7733, 0.4423], ["O", 0.7115, 0.4194, 0.6626], ["O", 0.5398, 0.5178, 0.5719], ["O", 0.8054, 0.0701, 0.5209], ["O", 0.7602, 0.6706, 0.9676], ["O", 0.2981, 0.0625, 0.8748], ["Ho", 0.3957, 0.3279, 0.158], ["Si", 0.2166, 0.238, 0.341], ["O", 0.7213, 0.9645, 0.9286], ["Ho", 0.1114, 0.6467, 0.6734], ["O", 0.4141, 0.8854, 0.5871], ["O", 0.9769, 0.7373, 0.6023], ["O", 0.3149, 0.85, 0.802], ["O", 0.2798, 0.9275, 0.2315], ["O", 0.1314, 0.9169, 0.8663], ["O", 0.3794, 0.4802, 0.8377], ["O", 0.9328, 0.3764, 0.1976], ["O", 0.1771, 0.1962, 0.4802], ["O", 0.0108, 0.3925, 0.4136], ["Si", 0.6904, 0.9551, 0.0864], ["Si", 0.4747, 0.9967, 0.5328], ["Si", 0.3784, 0.3865, 0.7383], ["Si", 0.2652, 0.799, 0.1891], ["O", 0.6912, 0.6002, 0.3797], ["O", 0.6515, 0.1272, 0.6947], ["Si", 0.6696, 0.6532, 0.8672], ["Si", 0.2348, 0.9727, 0.798], ["O", 0.7156, 0.5479, 0.1559], ["Si", 0.958, 0.1915, 0.8957], ["O", 0.0218, 0.0449, 0.55], ["Si", 0.6762, 0.7274, 0.4256], ["O", 0.8572, 0.1238, 0.83], ["O", 0.9232, 0.9176, 0.8774], ["O", 0.4255, 0.4799, 0.0639], ["Si", 0.5009, 0.6457, 0.5657], ["Si", 0.6376, 0.5363, 0.2682], ["O", 0.5968, 0.3064, 0.5123], ["Si", 0.9223, 0.0574, 0.4495], ["O", 0.9006, 0.473, 0.7507], ["O", 0.688, 0.0824, 0.1245], ["O", 0.2074, 0.0283, 0.667], ["O", 0.4269, 0.6852, 0.6776], ["O", 0.6155, 0.7764, 0.843], ["O", 0.3106, 0.2733, 0.7841], ["O", 0.9126, 0.2578, 0.0064], ["Si", 0.5283, 0.1008, 0.7485], ["O", 0.483, 0.1696, 0.8585], ["O", 0.5327, 0.2321, 0.1465], ["O", 0.2501, 0.796, 0.045], ["Si", 0.9121, 0.3049, 0.4619], ["Si", 0.671, 0.3121, 0.3924], ["Ho", 0.9275, 0.8318, 0.2196], ["O", 0.6125, 0.7234, 0.5537], ["O", 0.607, 0.9803, 0.5318], ["O", 0.431, 0.6659, 0.4431], ["Si", 0.8245, 0.991, 0.8295], ["O", 0.7712, 0.8773, 0.1542], ["O", 0.3274, 0.4394, 0.619], ["O", 0.5869, 0.784, 0.3311], ["O", 0.5046, 0.3475, 0.7153], ["Si", 0.3016, 0.0124, 0.3372]]}, "run_times": ["r²SCAN and HSE06 on the channel's crystal in our DFT code (8 atoms): 26 s on 16 vCPUs (Intel Xeon).", "melt, quench and vibrations of the glass with PET-MAD, 6 runs (115 atoms): 1,109 to 2,383 s each on 4 vCPUs (AMD EPYC, Intel Xeon).", "r²SCAN relaxation of the glass in our DFT code, 6 runs (115 atoms): 134 to 605 s each on 16 vCPUs (AMD EPYC, Intel Xeon).", "levels of the glass in our DFT code, once with HSE06 and twice with dielectric-dependent PBE0, 6 runs (115 atoms): 195 to 886 s each on 16 vCPUs (AMD EPYC, Intel Xeon).", "melt and quench of the insulator on the channel with PET-MAD, 10 runs (228 atoms): 553 to 1,497 s each on 16 vCPUs (AMD EPYC, Intel Xeon).", "r²SCAN relaxation of the stack in our DFT code, 10 runs (228 atoms): 93 to 312 s each on 16 vCPUs (AMD EPYC, Intel Xeon)."]}